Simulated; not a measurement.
{"formula": "MgZnS2", "space_group": "P3m1", "property": "surface energy and band edges", "of": {"face": "(2 0 -2 1)", "terminations": ["Mg, with S at 1.01 Å beneath it as cut", "Zn, with S at 0.60 Å beneath it as cut"]}, "method": {"name": "r²SCAN on a slab", "program": "dft"}, "notes": ["The cut isn't flat, but goes round some atoms.", "The cut breaks 5.8 Mg–S (2.41 to 2.46 Å) and 3.9 Zn–S (2.38 Å) bonds per nm², for the two new faces together.", "The slab's two sides differ, so its energy and stress are their means, and any pair of numbers is in the order of the terminations.", "The slab is bare and stoichiometric. A learned potential (PET-OMat) chose its cut.", "The remaining notes are on the crystal's structure and ground state.", "The gap in r²SCAN is typically 20 to 30% too narrow, by our tests."], "caution": "Some of these results are doubtful; see the notes after them.", "values": {"mean_surface_energy_J_per_m2": null, "ionisation_energy_eV": null, "electron_affinity_eV": null}, "structure": {"cell": {"a": 3.91, "c": 6.384}, "sites": [["Mg", "1a", 0, 0, 0], ["Zn", "1b", "1/3", "2/3", 0.498], ["S", "1a", 0, 0, 0.6145], ["S", "1b", "1/3", "2/3", 0.132]], "relaxed_in": "r²SCAN", "starting_structure": "a calculated one from the Open Quantum Materials Database", "slab": {"atoms": 44, "thickness_A": 18.0, "surface_cell": {"a": 3.91, "b": 13.35, "gamma": 81.6}}}, "ground_state": {"method": "r²SCAN", "program": "dft", "energy_above_hull_meV_per_atom": 32, "magnetic_order": "none"}, "notes_on_the_results": {"notes": ["As cut, the slab has an electric field inside, from a polar cut or from charge that passes between its sides, and it wasn't relaxed. Another termination of this face needn't have one. Such a field tilts a slab's levels, and makes its energy depend on its thickness. So its figures are unreliable, and none is given as a value."], "on_the_method": {"known_error": "None applies, since it gives no value."}}, "run_times": {"this_property": ["The learned potential PET-OMat, first guess at the structure, which DFT may not use (4 atoms): 12 s on 4 vCPUs (AMD EPYC).", "The learned potential PET-OMat, screening and relaxations of candidate slabs, 4 runs (at most 128 atoms): from 43 s (1 face) to 3.0 min (12 faces) on 16 vCPUs, summing to 5.6 min.", "r²SCAN single point, 9 runs (cell with vacuum): from 12 s (40 atoms, 12 k-points) to 4.6 min (44 atoms, 70 k-points) on 16 vCPUs, summing to 9.0 min.", "r²SCAN single point, 9 runs: from 11 s (4 atoms, 180 k-points) to 1.8 min (4 atoms, 2,800 k-points) on 4 vCPUs (Intel Xeon), summing to 5.1 min.", "r²SCAN relaxation in a fixed cell, 6 runs (cell with vacuum): from 15 s (20 atoms, 15 k-points, 4 steps) to 79 s (56 atoms, 6 k-points, 8 steps) on 16 vCPUs (Intel Xeon), summing to 4.3 min.", "r²SCAN single point with band energies, 3 runs (cell with vacuum): from 50 s (28 atoms, 24 k-points, bands at 26 k-points) to 3.2 min (80 atoms, 9 k-points, bands at 17 k-points) on 16 vCPUs (Intel Xeon), summing to 5.2 min.", "r²SCAN single point with band energies, 2 runs (4 atoms, bands at 1 k-point): 5 s (75 k-points) and 6 s (108 k-points) on 4 vCPUs (Intel Xeon).", "HSE06 single point with band energies (4 atoms, 75 k-points, bands at 1 k-point): 13 s on 16 vCPUs (Intel Xeon).", "HSE06 single point, 3 runs (cell with vacuum): from 22 s (28 atoms, 4 k-points) to 2.5 min (56 atoms, 4 k-points) on 16 vCPUs (Intel Xeon), summing to 3.4 min.", "Together these used 7.7 vCPU-hours.", "These runs were for 4 cuts of its faces together."]}}